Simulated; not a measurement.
{"formula": "CuNiCoO4", "space_group": "Imma", "property": "band gap", "method": {"name": "HSE06, without phonons or spin–orbit coupling", "program": "dft", "known_error": "In our tests on 44 magnetic insulators of 3d metals, HSE06 missed the measured gap, mostly an edge of absorption, by 0.7 eV on average, and was usually too wide."}, "notes": ["The least direct gap is taken within one spin.", "If this gap lies between the filled and the empty d levels of Co, HSE06 may overstate it, since in pyrite it sets such levels over 1 eV farther apart than GW does (Zhang and Jiang, 2021, Front. Chem. 9, 747972).", "HSE06's band edges were sought on its k-mesh, at points where the ground state's bands lie at or near their edges, and where its own levels pointed to a narrower gap. So a place that symmetry doesn't fix is usually taken from those bands, and is only rough.", "HSE06 can hold up moments and open a false gap in a compound that is really a metal, as many with one d electron or a mixed valence are.", "Coordinates of k are in the reciprocal axes of the conventional cell.", "The remaining notes are on the crystal's structure and ground state.", "r²SCAN binds monovalent Cu in oxides too weakly against divalent Cu and the metal, by about 0.1 eV for each Cu atom in our test against measurement. So it makes Cu₂O unstable against CuO and Cu, though the real one is stable.", "r²SCAN+U can choose the wrong magnetic order, or give one to a crystal that really has none."], "caution": "The crystal's structure or ground state is in some doubt; see the notes after the results.", "values": {"band_gap_eV": 0.72, "gap_type": "indirect", "valence_top_at": "Γ", "conduction_bottom_at": "near k = (0.56, 0.31, 0.07)", "least_direct_gap_eV": 1.29, "least_direct_gap_at": "near k = (0.4, 0, 0)", "sizes_of_the_largest_moments_within_atomic_spheres_μB": {"Ni": 0.99, "Cu": 0.75, "O": 0.1}}, "structure": {"cell": {"a": 5.685, "b": 5.835, "c": 8.006}, "sites": [["Cu", "4e", 0, 0.25, 0.6289], ["Ni", "4a", 0, 0, 0], ["Co", "4c", 0.25, 0.25, 0.25], ["O", "8h", 0, 0.0325, 0.2482], ["O", "8i", 0.2262, 0.25, 0.0131]], "relaxed_in": "r²SCAN+U (U = 2.4 eV on Ni and 2.3 eV on Co)", "starting_structure": "a calculated one from the Alexandria database"}, "ground_state": {"method": "r²SCAN+U", "program": "dft", "energy_above_hull_meV_per_atom": 14, "band_gap_eV": 0.0, "magnetic_order": "ferrimagnetic"}, "notes_on_the_results": {"notes": ["Both edges belong to the spin of the negative moments.", "The structure was relaxed as a metal's, since r²SCAN+U leaves it no gap.", "The remaining notes are on the crystal's structure and ground state.", "One compound that might be among its lowest competing phases, Cu₅Co₁₉O₃₂ (structure by analogy, space group R3m, with 56 atoms in its primitive cell), went uncalculated, so the energy above the hull may be too low.", "The crystal comes out as a metal with its U, which suits insulators: a U favours moments, and an order of charges or orbitals that would open a gap can be missed."]}, "run_times": {"this_property": ["HSE06 single point with band energies, 3 runs (14 atoms, 5×5×5 k-mesh, spin-polarised): from 74 s (bands at 12 k-points) to 1.7 min (bands at 6 k-points) on 16 vCPUs (AMD EPYC), summing to 4.3 min.", "PBEsol+U single point, 6 runs (14 atoms, 3×3×3 k-mesh, spin-polarised): 7 to 9 s each on 4 vCPUs (AMD EPYC), summing to 49 s.", "PBEsol+U search for the lowest filling of the orbitals (14 atoms, 3×3×3 k-mesh, spin-polarised, light settings): 34 s on 4 vCPUs (AMD EPYC).", "Together these used 75 vCPU-minutes."]}}